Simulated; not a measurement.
{"material": "amorphous SiO₂/largely crystalline HfO₂ with an oxide layer of 50% Al and 50% Ca", "family": "dipole layers between amorphous silica and largely crystalline hafnia", "design": {"dopant": "Ca", "codopant": "Al", "share": 50}, "added_cations_1e14_per_cm2": {"Al": 3.63, "Ca": 3.63}, "method": "Learned potentials made this structure. NEP89 quenched the two films, and PET-MAD relaxed them, and then, with every mass set to 25 u, melted the middle of the stack at 5000 K, held it at 3200 K for 4.5 ps, cooled it to 1400 K in 9 ps and then to 100 K, and relaxed it. r²SCAN at 500 eV (PAW, Γ point, dipole correction) then relaxed it for up to 12 steps, towards 0.12 eV/Å. Atoms tagged 0 stayed where the potentials put them, and those tagged 2 moved as one body. The undoped stacks' and crystalline oxides' values were calculated beforehand in the DFT code, with the same PAW files. A threshold shift is the vacuum step of a blank, which is the same stack with a layer of HfO₂, less this stack's.", "check_against_measurements": "This method missed its check: for six elements, differences between mean shifts were 0.32 V off, where 0.25 was allowed and predicting no change gives 0.44. That supports a large change's direction, and not its size. The other quantities are unchecked. Measured with Al alone, in other stacks: +40 mV for each 10¹⁴/cm² (Suarez-Segovia et al., IEEE Electron Device Letters), and +0.12 V for 0.56 nm of its oxide (Zheng et al., IEEE Transactions on Electron Devices, 2022). No measured shift was compared for Ca.", "limits": "There is no silicon channel, gate metal or fixed charge, and the layer was put at the interface by hand. The potentials have no explicit long-range electrostatics. PET-MAD's energies favour large dipoles more than r²SCAN's do, so it probably exaggerates differences between layers. The slab's free faces can set its gap. The melt's height is fixed by an assumed volume for each oxide, which the added thickness mostly repeats.", "note": "This is one small glass. Its step scatters from glass to glass by 0.6 to 1.2 V, depending on the layer, so only the mean of many is a prediction. A state's shares are as the DFT code divides it among the atoms, and another division would give other shares.", "zero_of_the_shifts": "The blank only adds HfO₂ to HfO₂, which should shift nothing, yet its vacuum step lies 0.26 ± 0.05 V from that of the stack with no layer, for an unknown cause. So the zero of these shifts is unsure by about that much, and those from the blank were mostly more negative than the measured ones.", "threshold_shift_of_all_cells_V": {"mean": -0.407, "standard_error": 0.08, "cells": 128, "mean_from_the_stack_with_no_layer": -0.143}, "r2SCAN": {"vacuum_step_hafnia_less_silica_eV": -1.469, "slab_gap_eV": 4.106, "highest_filled_state_shares": {"Si": 0.01, "O": 0.95, "Hf": 0.02, "Ca": 0.01, "Al": 0.01}, "lowest_empty_state_shares": {"Si": 0.0, "O": 0.4, "Hf": 0.59, "Ca": 0.0, "Al": 0.0}, "threshold_shift_V": 0.228, "largest_force_left_eV_per_angstrom": 0.97, "dopants": {"Al": {"effective_coordination_number": 4.06, "oxygen_bond_angstrom": 1.785, "share_of_its_oxygens_on_Si": 0.53, "share_of_its_oxygens_on_Hf": 0.4}, "Ca": {"effective_coordination_number": 5.06, "oxygen_bond_angstrom": 2.355, "share_of_its_oxygens_on_Si": 0.54, "share_of_its_oxygens_on_Hf": 0.62}}, "Si_O_Si_bridges": 39, "oxygens_on_one_Si": 18, "O_O_bonds": 0}, "structure_from_the_learned_potentials": {"cell_angstrom": [10.5, 10.5, 29.0], "elements": "Si Si O O O O Si Si O Si Si Si O O Si O O O O O Si Si Si O Si Si O O Si Si O Si O O O O O Si Si O O O O O O O O O O O Si O Si O O O Si O O O Si O O O O O O O O Si Si O O O O O Hf Hf Hf O O O Hf O O O O O Hf O Hf O Hf O O O O Hf O O Hf O Hf Hf Hf O O Hf Hf O Hf O O O O O Hf O O O O O Hf Hf Hf O Hf O Hf O O O O O O Hf O O O O O Hf O Hf O O Ca Ca O O O O Al Al O Ca O O Al Al Ca O", "tags": "111011101000100000101010100111110001000011100110010010100101111001100101112111111212122221212121122212221112112222121112212121122211112222221121111111111111111111", "positions_angstrom": [[0.608, 9.428, 10.352], [8.508, 0.746, 9.509], [2.408, 5.849, 9.882], [2.651, 1.291, 7.488], [3.051, 7.662, 14.73], [7.58, 0.617, 13.561], [4.636, 7.62, 14.923], [8.625, 1.405, 6.378], [5.494, 7.186, 13.526], [2.862, 2.906, 7.418], [1.826, 6.92, 8.771], [10.411, 3.842, 6.328], [4.886, 6.386, 15.941], [6.499, 3.457, 7.651], [7.624, 4.631, 7.696], [4.256, 3.054, 6.497], [7.015, 5.874, 6.872], [8.949, 10.359, 5.956], [5.173, 9.195, 15.063], [7.37, 8.236, 5.83], [8.504, 10.078, 14.432], [3.783, 0.12, 7.525], [3.71, 4.802, 9.872], [3.461, 9.398, 6.494], [9.931, 7.858, 12.88], [7.291, 8.768, 9.036], [8.755, 1.414, 8.021], [8.684, 3.551, 13.022], [8.968, 5.025, 13.64], [6.719, 5.899, 10.15], [9.9, 0.342, 14.83], [7.722, 5.976, 18.849], [2.096, 7.242, 5.625], [6.136, 8.044, 8.146], [7.091, 1.838, 5.892], [6.657, 5.551, 11.748], [9.135, 4.276, 7.241], [0.604, 6.722, 6.112], [6.324, 7.329, 6.682], [3.176, 3.6, 8.876], [10.487, 8.541, 11.56], [1.261, 8.311, 9.382], [8.291, 1.635, 10.818], [7.843, 4.937, 9.259], [9.776, 2.42, 5.746], [8.617, 8.754, 13.389], [3.937, 1.514, 10.665], [1.421, 3.504, 6.911], [3.222, 7.095, 7.948], [7.254, 7.551, 10.218], [3.409, 7.758, 6.47], [8.639, 8.682, 8.077], [6.185, 5.695, 13.311], [4.869, 7.239, 5.961], [1.83, 10.387, 10.844], [10.0, 7.893, 5.847], [8.78, 8.806, 6.428], [4.31, 9.54, 11.559], [7.026, 10.352, 9.284], [9.026, 2.681, 16.277], [4.334, 2.567, 11.881], [5.246, 4.586, 13.97], [3.959, 4.074, 11.282], [5.224, 0.85, 7.301], [3.758, 9.966, 8.986], [9.979, 5.05, 14.964], [5.188, 5.576, 9.574], [0.204, 5.249, 5.492], [0.657, 6.54, 7.729], [3.507, 10.452, 10.545], [5.748, 2.313, 6.779], [9.85, 10.31, 9.794], [5.708, 4.142, 17.545], [3.598, 9.616, 19.553], [7.919, 2.484, 23.503], [2.668, 10.428, 14.827], [4.644, 4.364, 15.882], [4.854, 4.137, 19.336], [4.618, 7.834, 19.306], [8.261, 4.639, 18.148], [0.985, 2.626, 19.729], [2.669, 5.988, 23.497], [9.914, 7.7, 19.458], [10.361, 2.486, 23.446], [0.808, 9.41, 19.741], [7.921, 5.982, 23.498], [2.662, 9.487, 23.5], [10.314, 7.739, 21.489], [9.065, 7.735, 23.076], [3.723, 5.856, 19.416], [6.478, 9.483, 21.976], [0.612, 0.865, 17.86], [9.066, 0.732, 23.078], [8.156, 7.344, 18.046], [7.592, 4.23, 21.686], [5.837, 0.473, 17.543], [8.654, 0.549, 17.637], [3.813, 0.734, 23.076], [5.065, 0.733, 21.491], [7.594, 0.731, 21.69], [1.979, 2.537, 17.906], [5.065, 7.732, 21.489], [3.813, 7.736, 23.073], [3.815, 4.235, 23.078], [9.779, 0.674, 19.412], [6.188, 9.622, 19.818], [3.615, 2.549, 19.171], [1.229, 5.988, 21.97], [7.259, 9.406, 17.879], [5.684, 8.176, 17.767], [6.479, 5.982, 21.975], [7.593, 7.735, 21.688], [5.065, 4.234, 21.493], [10.316, 0.734, 21.49], [8.774, 9.379, 19.439], [10.362, 5.987, 23.443], [2.038, 5.957, 18.192], [7.58, 5.701, 14.192], [4.652, 2.333, 15.671], [2.343, 7.739, 21.682], [2.344, 0.738, 21.684], [2.929, 7.759, 18.0], [6.478, 2.48, 21.976], [4.341, 0.445, 15.822], [1.226, 9.488, 21.971], [1.027, 9.081, 16.454], [4.834, 0.734, 19.331], [10.357, 9.488, 23.445], [1.23, 2.487, 21.973], [2.668, 2.487, 23.502], [6.084, 2.458, 19.818], [0.517, 4.275, 17.72], [8.884, 6.006, 20.039], [8.884, 2.437, 19.575], [5.104, 9.483, 23.443], [9.066, 4.232, 23.073], [5.11, 2.483, 23.45], [5.111, 5.987, 23.449], [7.914, 9.484, 23.508], [2.344, 4.237, 21.686], [6.303, 5.974, 19.665], [9.89, 4.144, 19.468], [10.316, 4.233, 21.488], [1.979, 9.56, 18.093], [3.167, 0.672, 17.517], [3.373, 2.282, 13.12], [6.063, 9.313, 12.67], [1.546, 1.563, 13.8], [9.582, 6.27, 12.712], [5.929, 2.422, 12.178], [1.05, 2.468, 15.924], [0.981, 5.864, 19.893], [7.63, 2.16, 12.39], [1.829, 8.855, 14.91], [7.993, 9.311, 15.813], [7.348, 2.519, 17.734], [0.454, 8.064, 14.109], [2.969, 4.35, 17.181], [10.327, 3.785, 16.106], [9.928, 1.163, 16.416], [9.616, 7.459, 15.967], [0.331, 7.075, 17.815]]}, "structure_after_r2SCAN": {"cell_angstrom": [10.5, 10.5, 29.0], "elements": "Si Si O O O O Si Si O Si Si Si O O Si O O O O O Si Si Si O Si Si O O Si Si O Si O O O O O Si Si O O O O O O O O O O O Si O Si O O O Si O O O Si O O O O O O O O Si Si O O O O O Hf Hf Hf O O O Hf O O O O O Hf O Hf O Hf O O O O Hf O O Hf O Hf Hf Hf O O Hf Hf O Hf O O O O O Hf O O O O O Hf Hf Hf O Hf O Hf O O O O O O Hf O O O O O Hf O Hf O O Ca Ca O O O O Al Al O Ca O O Al Al Ca O", "tags": "111011101000100000101010100111110001000011100110010010100101111001100101112111111212122221212121122212221112112222121112212121122211112222221121111111111111111111", "positions_angstrom": [[0.54, 9.299, 10.176], [8.499, 0.736, 9.479], [2.39, 5.867, 9.898], [2.651, 1.291, 7.488], [2.871, 7.344, 13.828], [7.441, 0.26, 13.221], [4.315, 7.092, 14.456], [8.625, 1.405, 6.378], [5.457, 6.759, 13.259], [2.862, 2.906, 7.418], [1.826, 6.92, 8.771], [10.411, 3.842, 6.328], [4.216, 5.748, 15.352], [6.499, 3.457, 7.651], [7.624, 4.631, 7.696], [4.256, 3.054, 6.497], [7.015, 5.874, 6.872], [8.949, 10.359, 5.956], [4.928, 8.593, 14.838], [7.37, 8.236, 5.83], [8.43, 9.66, 13.938], [3.783, 0.12, 7.525], [3.698, 4.822, 9.857], [3.461, 9.398, 6.494], [9.8, 7.492, 12.36], [7.291, 8.768, 9.036], [8.755, 1.414, 8.021], [8.515, 3.288, 12.836], [9.024, 4.73, 13.297], [6.722, 5.868, 10.098], [9.845, -0.126, 14.283], [7.619, 5.453, 18.241], [2.096, 7.242, 5.625], [6.136, 8.044, 8.146], [7.091, 1.838, 5.892], [6.805, 5.365, 11.62], [9.135, 4.276, 7.241], [0.604, 6.722, 6.112], [6.324, 7.329, 6.682], [3.176, 3.6, 8.876], [10.34, 8.035, 10.96], [1.392, 8.476, 9.062], [8.24, 1.629, 10.749], [7.843, 4.937, 9.259], [9.776, 2.42, 5.746], [8.491, 8.44, 12.759], [3.422, 1.441, 11.103], [1.421, 3.504, 6.911], [3.222, 7.095, 7.948], [7.192, 7.55, 10.231], [3.409, 7.758, 6.47], [8.639, 8.682, 8.077], [6.39, 5.437, 13.182], [4.869, 7.239, 5.961], [1.723, 10.132, 10.958], [10.0, 7.893, 5.847], [8.78, 8.806, 6.428], [4.315, 9.43, 11.46], [7.026, 10.352, 9.284], [8.988, 2.21, 15.695], [4.228, 2.623, 11.986], [5.727, 4.137, 13.774], [3.95, 4.072, 11.256], [5.224, 0.85, 7.301], [3.758, 9.966, 8.986], [10.136, 4.657, 14.5], [5.17, 5.588, 9.566], [0.204, 5.249, 5.492], [0.657, 6.54, 7.729], [3.385, 10.348, 10.584], [5.748, 2.313, 6.779], [9.848, 10.327, 9.777], [5.497, 3.626, 16.894], [3.529, 9.114, 18.965], [7.811, 1.964, 22.903], [2.672, 10.15, 14.097], [4.431, 3.669, 15.162], [4.75, 3.606, 18.701], [4.536, 7.294, 18.727], [8.107, 4.093, 17.553], [0.858, 2.121, 19.188], [2.561, 5.468, 22.897], [9.861, 7.147, 18.847], [10.253, 1.967, 22.846], [0.7, 8.886, 19.163], [7.813, 5.462, 22.898], [2.554, 8.968, 22.901], [10.206, 7.219, 20.89], [8.957, 7.216, 22.476], [3.618, 5.325, 18.828], [6.37, 8.964, 21.376], [0.518, 0.364, 17.321], [8.958, 0.213, 22.478], [8.125, 6.8, 17.434], [7.484, 3.71, 21.087], [5.749, -0.126, 17.021], [8.57, 0.023, 17.018], [3.705, 0.215, 22.476], [4.957, 0.214, 20.892], [7.486, 0.211, 21.09], [1.884, 2.016, 17.416], [4.957, 7.213, 20.889], [3.705, 7.217, 22.473], [3.707, 3.716, 22.478], [9.643, 0.133, 18.817], [6.101, 9.072, 19.24], [3.505, 1.998, 18.67], [1.121, 5.469, 21.37], [7.17, 8.854, 17.327], [5.672, 7.508, 17.22], [6.371, 5.463, 21.375], [7.485, 7.215, 21.088], [4.957, 3.714, 20.893], [10.208, 0.215, 20.89], [8.675, 8.825, 18.848], [10.254, 5.468, 22.843], [1.981, 5.446, 17.579], [7.808, 5.633, 14.005], [4.976, 1.689, 15.182], [2.235, 7.219, 21.082], [2.236, 0.218, 21.085], [2.864, 7.261, 17.449], [6.37, 1.961, 21.376], [4.303, -0.067, 15.343], [1.118, 8.968, 21.371], [1.158, 8.73, 15.823], [4.763, 0.234, 18.78], [10.249, 8.968, 22.846], [1.122, 1.967, 21.373], [2.56, 1.968, 22.902], [5.994, 1.946, 19.203], [0.408, 3.765, 17.193], [8.781, 5.473, 19.433], [8.751, 1.89, 18.97], [4.996, 8.964, 22.844], [8.958, 3.712, 22.474], [5.002, 1.964, 22.85], [5.003, 5.468, 22.849], [7.806, 8.964, 22.909], [2.236, 3.717, 21.087], [6.21, 5.447, 19.076], [9.73, 3.588, 18.885], [10.208, 3.713, 20.888], [1.925, 9.058, 17.561], [3.076, 0.209, 16.945], [3.347, 2.776, 13.381], [6.067, 8.821, 12.373], [1.616, 1.326, 13.201], [9.558, 5.88, 12.231], [5.757, 2.186, 12.038], [0.983, 1.948, 15.368], [0.889, 5.426, 19.277], [7.459, 1.912, 12.292], [1.757, 8.59, 14.208], [7.894, 8.784, 15.222], [7.153, 2.001, 16.937], [0.292, 7.798, 13.57], [2.845, 3.725, 16.67], [10.307, 3.294, 15.571], [9.904, 0.7, 15.856], [9.51, 6.954, 15.409], [0.314, 6.644, 17.177]]}, "run_times": ["melt and quench of 2 cells with the learned potential PET-MAD, 64 runs (162 atoms): 1,917 to 4,628 s each on 4 vCPUs (AMD EPYC, Intel Xeon).", "r²SCAN relaxation, 128 runs (162 atoms): 103 to 1,247 s each on 16 vCPUs (AMD EPYC, Intel Xeon).", "HSE06 single point, 4 runs (162 atoms): 404 to 486 s each on 16 vCPUs (AMD EPYC)."]}